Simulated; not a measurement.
{"formula": "C16H14O2S", "space_group": "P-1", "property": "orbital make-up of the electronic states", "method": {"name": "r²SCAN+rVV10, with Löwdin's projections of the states", "program": "our DFT code", "known_error": "In our tests on 61 crystals, our DFT code and VASP agreed within 0.05 eV on a centre and 1 point on a share nine times in ten, but another choice of orbitals often changes a share by 10 to 60% of itself, and typically moves a centre by 0.1 eV, or by 0.3 for an early metal's d and 0.7 for a metal's p."}, "notes": ["Our DFT code projects the states on free atoms' orbitals, made orthogonal by Löwdin's method, and our own script averages over energy, so counts and shares are approximate.", "A shell's centre is the mean energy of the middle 80% of its filled states, over all its element's atoms, and its marks are the means around their 10% and 90% points. Its count includes its share of the bonds, so a formally empty shell has one too.", "Energies are from the valence-band top, and states are counted down to −12 eV. A shell may have gaps between its marks, so its centre is a mean and needn't be a level. Weight in a distant band can pull a mark far out, and the centre too.", "The shares of the highest filled and the lowest empty state are means over any states that are degenerate with them. Those within 0.3 eV can differ, since a flatter band nearby can outweigh that state.", "The rest of the states lies in shells that aren't named, such as most elements' outer s, or in no orbital, as between the atoms."], "caution": "Some of these results are doubtful; see the notes after them.", "structure": {"cell": {"a": 6.49, "b": 6.813, "c": 14.861, "alpha": 91.34, "beta": 93.26, "gamma": 105.57}, "sites": [["C", "2i", 0.0009, 0.2613, 0.0376], ["C", "2i", 0.0091, 0.2247, 0.5843], ["C", "2i", 0.0401, 0.2361, 0.6774], ["C", "2i", 0.056, 0.7514, 0.8017], ["C", "2i", 0.0794, 0.2808, 0.1281], ["C", "2i", 0.1098, 0.2679, 0.8783], ["C", "2i", 0.1519, 0.2947, 0.9687], ["C", "2i", 0.1866, 0.2665, 0.5317], ["C", "2i", 0.2228, 0.7891, 0.9807], ["C", "2i", 0.2463, 0.2908, 0.7209], ["C", "2i", 0.2779, 0.8057, 0.8211], ["C", "2i", 0.286, 0.3077, 0.8195], ["C", "2i", 0.3075, 0.8106, 0.6351], ["C", "2i", 0.3588, 0.823, 0.9115], ["C", "2i", 0.3921, 0.3194, 0.5724], ["C", "2i", 0.4249, 0.3342, 0.6664], ["H", "2i", -0.0129, 0.7326, 0.7329], ["H", "2i", 0.0531, 0.7833, 0.1509], ["H", "2i", 0.0995, 0.7957, 0.2834], ["H", "2i", 0.1521, 0.816, 0.4472], ["H", "2i", 0.1641, 0.2587, 0.4586], ["H", "2i", 0.2044, 0.9132, 0.6306], ["H", "2i", 0.2512, 0.3236, 0.1436], ["H", "2i", 0.2136, 0.6518, 0.6258], ["H", "2i", 0.2909, 0.7963, 0.0494], ["H", "2i", 0.3199, 0.3476, 0.9924], ["H", "2i", 0.3915, 0.611, 0.2303], ["H", "2i", 0.4223, 0.8469, 0.5832], ["H", "2i", 0.5323, 0.3546, 0.5333], ["H", "2i", 0.5305, 0.8622, 0.9268], ["O", "2i", 0.3743, 0.6093, 0.2978], ["O", "2i", 0.4767, 0.3583, 0.8524], ["S", "2i", 0.4676, 0.853, 0.7401]], "relaxed_in": "r²SCAN+rVV10", "starting_structure": "a measured one from the Crystallography Open Database"}, "values": {"filled_shells": {"C 2p": {"electrons_per_atom": 2.8, "centre_eV": -5.3, "lower_mark_eV": -9.7, "upper_mark_eV": -1.5}, "H 1s": {"electrons_per_atom": 0.7, "centre_eV": -6.3, "lower_mark_eV": -10.2, "upper_mark_eV": -3.6}, "O 2p": {"electrons_per_atom": 4.6, "centre_eV": -4.54, "lower_mark_eV": -8.8, "upper_mark_eV": -1.2}, "S 3p": {"electrons_per_atom": 3.8, "centre_eV": -3.1, "lower_mark_eV": -6.8, "upper_mark_eV": -0.2}}, "shares_within_0.3_eV_of_the_valence_band_top_percent": {"C 2p": 53, "S 3p": 40, "O 2p": 3, "H 1s": 2, "the rest": 1}, "shares_within_0.3_eV_of_the_conduction_band_bottom_percent": {"C 2p": 78, "O 2p": 16, "S 3p": 3, "H 1s": 1, "the rest": 3}, "shares_of_the_highest_filled_state_percent": {"C 2p": 52, "S 3p": 43, "H 1s": 2, "O 2p": 1, "the rest": 1}, "shares_of_the_lowest_empty_state_percent": {"C 2p": 76, "O 2p": 18, "S 3p": 3, "H 1s": 1, "the rest": 3}}, "ground_state": {"method": "r²SCAN+rVV10", "program": "our DFT code", "energy_above_hull_meV_per_atom": 176, "magnetic_order": "none"}, "notes_on_the_results": {"notes": ["What a shell has below the lowest energy that is counted, as in the 2s bands of N, O and F, is left out, so its count can be short. That limit may run through a band here, so the marks and centres of H 1s may depend on it.", "The remaining notes are on the crystal's structure and ground state.", "Its volume ends 6% smaller than in the measured structure from which it began. The calculation leaves out thermal and zero-point expansion.", "In our tests on crystals of molecules, so narrow a gap in r²SCAN+rVV10 was typically 25 to 40% narrower than HSE06's, which may itself be too narrow."]}, "run_times": {"this_property": ["Our DFT code, r²SCAN+rVV10 single point with density of states (66 atoms, 48 k-points, 324-point k-mesh for the density of states): 3.6 min on 16 vCPUs (Intel Xeon)."]}}